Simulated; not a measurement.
{"material": "amorphous SiO₂/largely crystalline HfO₂ with an oxide layer of 75% Mo and 25% Ti", "family": "dipole layers between amorphous silica and largely crystalline hafnia", "design": {"dopant": "Mo", "codopant": "Ti", "share": 25}, "added_cations_1e14_per_cm2": {"Mo": 5.44, "Ti": 1.81}, "method": "Learned potentials made this structure. NEP89 quenched the two films, and PET-MAD relaxed them, and then, with every mass set to 25 u, melted the middle of the stack at 5000 K, held it at 3200 K for 4.5 ps, cooled it to 1400 K in 9 ps and then to 100 K, and relaxed it. r²SCAN at 500 eV (PAW, Γ point, dipole correction) then relaxed it for up to 12 steps, towards 0.12 eV/Å. Atoms tagged 0 stayed where the potentials put them, and those tagged 2 moved as one body. The undoped stacks' and crystalline oxides' values were calculated beforehand in the DFT code, with the same PAW files. A threshold shift is the vacuum step of a blank, which is the same stack with a layer of HfO₂, less this stack's.", "check_against_measurements": "This method missed its check: for six elements, differences between mean shifts were 0.32 V off, where 0.25 was allowed and predicting no change gives 0.44. That supports a large change's direction, and not its size. The other quantities are unchecked. No measured shift was compared for Mo. Measured with Ti alone, in other stacks: about +0.25 V for 1 nm of its oxide (Maeng et al., Applied Physics Letters 96, 082905, 2010).", "limits": "There is no silicon channel, gate metal or fixed charge, and the layer was put at the interface by hand. The potentials have no explicit long-range electrostatics. PET-MAD's energies favour large dipoles more than r²SCAN's do, so it probably exaggerates differences between layers. The slab's free faces can set its gap. The melt's height is fixed by an assumed volume for each oxide, which the added thickness mostly repeats.", "note": "This is one small glass. Its step scatters from glass to glass by 0.6 to 1.2 V, depending on the layer, so only the mean of many is a prediction. A state's shares are as the DFT code divides it among the atoms, and another division would give other shares.", "zero_of_the_shifts": "The blank only adds HfO₂ to HfO₂, which should shift nothing, yet its vacuum step lies 0.26 ± 0.05 V from that of the stack with no layer, for an unknown cause. So the zero of these shifts is unsure by about that much, and those from the blank were mostly more negative than the measured ones.", "threshold_shift_of_all_cells_V": {"mean": -0.298, "standard_error": 0.073, "cells": 119, "mean_from_the_stack_with_no_layer": -0.015}, "r2SCAN": {"vacuum_step_hafnia_less_silica_eV": -1.681, "slab_gap_eV": 2.748, "highest_filled_state_shares": {"Si": 0.0, "O": 0.95, "Hf": 0.04, "Mo": 0.01, "Ti": 0.0}, "lowest_empty_state_shares": {"Si": 0.02, "O": 0.33, "Hf": 0.01, "Mo": 0.57, "Ti": 0.07}, "threshold_shift_V": 0.308, "largest_force_left_eV_per_angstrom": 0.091, "dopants": {"Mo": {"effective_coordination_number": 3.93, "oxygen_bond_angstrom": 1.779, "share_of_its_oxygens_on_Si": 0.17, "share_of_its_oxygens_on_Hf": 0.29}, "Ti": {"effective_coordination_number": 5.82, "oxygen_bond_angstrom": 1.959, "share_of_its_oxygens_on_Si": 0.0, "share_of_its_oxygens_on_Hf": 0.58}}, "Si_O_Si_bridges": 46, "oxygens_on_one_Si": 4, "O_O_bonds": 0}, "structure_from_the_learned_potentials": {"cell_angstrom": [10.5, 10.5, 30.0], "elements": "Si Si Si O Si O Si O O O O Si Si Si Si O O Si O Si Si O O Si O Si O O Si O O Si O Si O Si Si O Si Si Si O O O O O O O O Si O O O O Si O O O O O O O O O O O O O O O O O O Hf Hf O O O O O O O O O Hf O O O O O O O O Hf O O O Hf O Hf O O Hf O Hf Hf Hf O O O Hf O O Hf Hf O O Hf O O Hf Hf O O O Hf Hf O O Hf Hf O Hf O O O O Hf Hf O O Hf O O O O O O Mo Mo Mo O O O O Mo O O O O O O O Ti Ti O O O O O O Mo Mo O", "tags": "101111000111011101011101101001101000010001110000010101001001000001010111211112112111222122212111221211221122222222112222112121111211212112121221111111111111111111111111111111", "positions_angstrom": [[3.093, 6.021, 11.054], [4.583, 10.281, 6.024], [6.877, 5.844, 10.489], [0.518, 0.489, 10.992], [9.912, 8.285, 12.014], [8.784, 3.601, 9.908], [7.96, 3.932, 8.41], [3.571, 0.845, 5.266], [2.392, 4.998, 7.528], [4.159, 2.57, 15.338], [5.849, 6.736, 9.606], [8.011, 5.976, 12.987], [2.43, 1.911, 5.783], [2.48, 8.65, 12.648], [4.958, 3.443, 10.262], [2.938, 0.497, 9.597], [4.439, 0.126, 7.627], [1.694, 3.576, 11.989], [9.932, 1.533, 7.282], [9.082, 3.366, 11.5], [9.402, 0.523, 11.141], [10.162, 0.776, 14.78], [4.771, 2.489, 8.805], [2.102, 0.746, 10.943], [6.417, 4.234, 10.391], [3.667, 1.329, 8.429], [2.945, 6.774, 9.648], [2.744, 3.464, 5.355], [8.448, 7.494, 6.581], [9.173, 7.088, 12.825], [3.265, 7.323, 12.054], [3.612, 7.319, 6.311], [1.85, 5.153, 11.613], [7.721, 10.218, 5.843], [0.664, 5.128, 5.662], [2.115, 6.365, 8.36], [6.062, 6.389, 8.05], [8.725, 1.813, 11.866], [2.249, 4.91, 5.903], [8.604, 1.15, 8.136], [9.87, 1.815, 5.679], [4.041, 4.76, 10.576], [10.097, 7.95, 10.445], [8.373, 6.15, 9.805], [9.361, 3.34, 5.341], [0.924, 1.578, 5.214], [7.606, 2.42, 7.951], [9.434, 7.773, 7.859], [8.337, 8.736, 5.541], [9.722, 6.96, 9.239], [4.711, 6.505, 7.19], [4.782, 2.479, 11.571], [7.852, 10.403, 7.455], [9.058, 9.68, 11.999], [9.651, 4.77, 6.085], [9.295, 4.494, 7.658], [0.579, 6.152, 8.897], [6.132, 10.405, 5.497], [3.072, 6.178, 5.255], [8.38, 4.479, 12.469], [4.128, 8.732, 5.725], [7.008, 7.414, 7.275], [8.808, 6.131, 5.751], [6.715, 4.896, 8.039], [2.352, 7.602, 7.321], [7.683, 1.2, 16.139], [8.712, 0.802, 5.099], [0.884, 8.421, 12.66], [2.51, 1.845, 7.41], [8.87, 0.605, 9.619], [6.806, 6.417, 11.981], [0.11, 3.433, 12.034], [8.654, 1.687, 24.827], [8.396, 6.934, 20.802], [5.898, 1.542, 19.478], [9.78, 6.783, 19.328], [7.222, 8.685, 21.156], [8.624, 3.438, 22.873], [4.729, 5.711, 15.64], [5.102, 1.631, 17.472], [0.969, 8.673, 24.901], [9.8, 8.533, 21.187], [4.306, 3.495, 18.999], [9.734, 5.186, 21.255], [4.778, 5.175, 23.357], [8.658, 8.679, 24.837], [8.621, 10.426, 22.881], [9.746, 1.725, 21.205], [5.898, 3.428, 23.061], [3.408, 1.68, 24.839], [8.627, 6.937, 22.872], [1.927, 1.732, 21.113], [0.654, 6.931, 23.072], [3.117, 3.422, 20.747], [4.519, 5.096, 21.142], [6.57, 5.631, 17.577], [3.41, 8.67, 24.827], [7.368, 6.928, 24.453], [4.56, 1.771, 21.105], [10.034, 5.183, 23.358], [10.307, 1.444, 17.507], [1.712, 7.004, 19.422], [7.362, 3.433, 24.453], [3.375, 6.909, 22.879], [5.709, 5.006, 19.378], [3.15, 0.087, 20.695], [10.034, 8.678, 23.37], [3.368, 10.432, 22.882], [3.369, 3.419, 22.873], [3.408, 5.166, 24.833], [10.035, 1.681, 23.365], [0.967, 1.681, 24.896], [0.965, 5.181, 24.891], [7.366, 10.43, 24.461], [3.094, 2.292, 17.454], [10.256, 8.568, 17.696], [0.646, 3.431, 23.075], [2.119, 10.426, 24.471], [6.219, 8.676, 24.885], [0.647, 10.428, 23.087], [0.611, 5.168, 19.589], [3.238, 6.96, 20.733], [6.213, 5.179, 24.882], [7.84, 8.334, 16.323], [8.655, 5.187, 24.824], [5.878, 8.729, 19.666], [8.36, 3.424, 20.739], [5.241, 10.248, 15.494], [7.208, 5.287, 20.718], [2.118, 6.922, 24.464], [8.504, 10.429, 20.762], [2.396, 0.96, 18.794], [4.777, 1.68, 23.363], [4.661, 10.314, 19.376], [6.215, 1.686, 24.886], [9.798, 3.481, 19.325], [4.465, 8.65, 21.254], [4.786, 8.674, 23.36], [0.525, 1.753, 19.532], [5.893, 10.43, 23.077], [7.161, 10.404, 19.188], [2.118, 3.427, 24.462], [5.9, 6.925, 23.062], [2.03, 5.137, 21.022], [1.946, 9.008, 20.63], [7.461, 5.975, 14.508], [2.985, 8.782, 14.204], [5.898, 1.74, 13.82], [4.544, 2.913, 13.457], [9.423, 1.669, 16.001], [6.34, 5.265, 15.836], [10.221, 10.331, 19.582], [1.811, 3.419, 19.058], [6.52, 3.523, 15.838], [4.796, 6.934, 19.362], [0.512, 4.664, 16.084], [1.706, 3.307, 16.274], [2.655, 0.545, 16.206], [2.653, 3.244, 13.274], [9.534, 3.472, 15.624], [6.918, 3.316, 19.208], [2.215, 2.38, 11.008], [3.634, 8.555, 17.047], [0.432, 8.481, 19.612], [5.847, 1.611, 15.742], [1.015, 5.494, 17.553], [2.755, 10.138, 11.984], [7.3, 1.624, 21.012], [0.974, 5.559, 14.74], [5.248, 4.439, 13.445], [7.517, 7.598, 18.909], [3.591, 9.628, 15.741], [8.815, 7.516, 17.44], [9.246, 5.989, 16.626]]}, "structure_after_r2SCAN": {"cell_angstrom": [10.5, 10.5, 30.0], "elements": "Si Si Si O Si O Si O O O O Si Si Si Si O O Si O Si Si O O Si O Si O O Si O O Si O Si O Si Si O Si Si Si O O O O O O O O Si O O O O Si O O O O O O O O O O O O O O O O O O Hf Hf O O O O O O O O O Hf O O O O O O O O Hf O O O Hf O Hf O O Hf O Hf Hf Hf O O O Hf O O Hf Hf O O Hf O O Hf Hf O O O Hf Hf O O Hf Hf O Hf O O O O Hf Hf O O Hf O O O O O O Mo Mo Mo O O O O Mo O O O O O O O Ti Ti O O O O O O Mo Mo O", "tags": "101111000111011101011101101001101000010001110000010101001001000001010111211112112111222122212111221211221122222222112222112121111211212112121221111111111111111111111111111111", "positions_angstrom": [[3.147, 6.003, 11.044], [4.583, 10.281, 6.024], [6.912, 5.843, 10.471], [0.545, 0.49, 10.951], [9.966, 8.302, 12.003], [8.834, 3.599, 9.906], [7.96, 3.932, 8.41], [3.571, 0.845, 5.266], [2.392, 4.998, 7.528], [4.442, 2.452, 15.279], [5.868, 6.731, 9.608], [8.068, 5.994, 12.951], [2.43, 1.911, 5.783], [2.542, 8.63, 12.622], [5.013, 3.431, 10.242], [2.949, 0.483, 9.586], [4.439, 0.126, 7.627], [1.784, 3.556, 12.012], [9.932, 1.533, 7.282], [9.165, 3.375, 11.49], [9.434, 0.531, 11.133], [10.603, 0.75, 14.624], [4.771, 2.489, 8.805], [2.13, 0.728, 10.937], [6.473, 4.226, 10.367], [3.667, 1.329, 8.429], [2.975, 6.738, 9.636], [2.744, 3.464, 5.355], [8.448, 7.494, 6.581], [9.224, 7.105, 12.807], [3.336, 7.314, 12.022], [3.612, 7.319, 6.311], [1.92, 5.128, 11.617], [7.721, 10.218, 5.843], [0.664, 5.128, 5.662], [2.115, 6.365, 8.36], [6.062, 6.389, 8.05], [8.797, 1.828, 11.879], [2.249, 4.91, 5.903], [8.604, 1.15, 8.136], [9.87, 1.815, 5.679], [4.11, 4.745, 10.598], [10.12, 7.977, 10.431], [8.403, 6.154, 9.801], [9.361, 3.34, 5.341], [0.924, 1.578, 5.214], [7.606, 2.42, 7.951], [9.434, 7.773, 7.859], [8.337, 8.736, 5.541], [9.739, 6.975, 9.238], [4.711, 6.505, 7.19], [4.88, 2.442, 11.529], [7.852, 10.403, 7.455], [9.114, 9.695, 12.014], [9.651, 4.77, 6.085], [9.295, 4.494, 7.658], [0.588, 6.156, 8.908], [6.132, 10.405, 5.497], [3.072, 6.178, 5.255], [8.465, 4.5, 12.454], [4.128, 8.732, 5.725], [7.008, 7.414, 7.275], [8.808, 6.131, 5.751], [6.715, 4.896, 8.039], [2.352, 7.602, 7.321], [8.059, 1.045, 15.879], [8.712, 0.802, 5.099], [0.947, 8.396, 12.64], [2.51, 1.845, 7.41], [8.862, 0.61, 9.626], [6.845, 6.409, 11.964], [0.192, 3.424, 12.057], [9.164, 1.606, 24.649], [8.916, 6.852, 20.617], [6.402, 1.44, 19.292], [10.289, 6.704, 19.138], [7.743, 8.589, 20.962], [9.134, 3.356, 22.694], [4.83, 5.334, 15.783], [5.549, 1.545, 17.319], [1.479, 8.592, 24.722], [10.325, 8.438, 21.009], [4.777, 3.438, 18.83], [10.24, 5.114, 21.078], [5.288, 5.094, 23.179], [9.167, 8.598, 24.658], [9.131, 10.345, 22.702], [10.245, 1.646, 21.029], [6.408, 3.347, 22.882], [3.918, 1.598, 24.661], [9.137, 6.856, 22.693], [2.415, 1.653, 20.947], [1.164, 6.85, 22.893], [3.61, 3.33, 20.583], [5.031, 5.02, 20.98], [6.979, 5.49, 17.38], [3.919, 8.589, 24.649], [7.878, 6.847, 24.275], [5.065, 1.689, 20.921], [10.544, 5.102, 23.18], [10.627, 1.355, 17.368], [2.225, 6.904, 19.272], [7.872, 3.352, 24.275], [3.885, 6.828, 22.701], [6.192, 4.914, 19.217], [3.649, 0.011, 20.513], [10.544, 8.597, 23.192], [3.878, 10.351, 22.704], [3.879, 3.338, 22.695], [3.917, 5.085, 24.655], [10.544, 1.6, 23.187], [1.477, 1.6, 24.717], [1.474, 5.1, 24.713], [7.875, 10.349, 24.283], [3.534, 2.257, 17.305], [10.844, 8.468, 17.529], [1.156, 3.35, 22.896], [2.629, 10.345, 24.292], [6.728, 8.595, 24.706], [1.157, 10.347, 22.909], [1.115, 5.087, 19.426], [3.756, 6.879, 20.561], [6.723, 5.098, 24.704], [8.49, 8.392, 16.097], [9.164, 5.106, 24.646], [6.389, 8.637, 19.486], [8.85, 3.345, 20.563], [5.476, 10.1, 15.422], [7.721, 5.218, 20.521], [2.627, 6.841, 24.286], [9.01, 10.343, 20.584], [2.887, 0.881, 18.651], [5.287, 1.599, 23.185], [5.168, 10.216, 19.199], [6.725, 1.604, 24.708], [10.286, 3.404, 19.158], [4.99, 8.56, 21.077], [5.295, 8.593, 23.182], [0.998, 1.665, 19.356], [6.403, 10.348, 22.898], [7.672, 10.316, 19.005], [2.628, 3.346, 24.284], [6.41, 6.844, 22.884], [2.539, 5.044, 20.854], [2.476, 8.915, 20.451], [7.499, 6.016, 14.47], [3.09, 8.741, 14.16], [6.047, 1.588, 13.675], [4.696, 2.828, 13.414], [9.795, 1.598, 15.835], [6.498, 5.06, 15.718], [10.725, 10.242, 19.424], [2.291, 3.333, 18.884], [6.872, 3.348, 15.646], [5.303, 6.853, 19.182], [0.91, 4.597, 15.946], [2.045, 3.2, 16.162], [2.937, 0.5, 16.114], [2.818, 3.228, 13.253], [9.9, 3.404, 15.515], [7.398, 3.226, 19.048], [2.276, 2.356, 11.029], [3.784, 8.466, 16.978], [0.959, 8.385, 19.425], [6.216, 1.43, 15.556], [1.469, 5.425, 17.395], [2.788, 10.121, 11.968], [7.807, 1.529, 20.829], [1.425, 5.448, 14.592], [5.461, 4.334, 13.453], [8.028, 7.515, 18.667], [3.796, 9.541, 15.672], [9.345, 7.484, 17.234], [9.707, 5.949, 16.412]]}, "run_times": ["melt and quench of 2 cells with the learned potential PET-MAD, 64 runs (174 atoms): 2,381 to 6,620 s each on 4 vCPUs (AMD EPYC, Intel Xeon).", "r²SCAN relaxation, 127 runs (174 atoms): 99 to 1,526 s each on 16 vCPUs (AMD EPYC, Intel Xeon).", "HSE06 single point, 4 runs (174 atoms): 614 to 946 s each on 16 vCPUs (AMD EPYC, Intel Xeon)."]}